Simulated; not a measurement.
{"formula": "Mg2Co2AgZn5", "space_group": "P4/mbm", "property": "relaxed structure and formation energy", "method": {"name": "r²SCAN", "program": "dft", "known_error": "On magnetic metals in our tests, it missed measured formation enthalpies by 0.08 eV per atom and volumes by 2% on average. Its competing phases and elements may have used any of our builds. Put on one zero, their energies agreed within 0.13 meV per atom in nine of ten, but about one magnetic run in fifty ended in another state."}, "notes": ["A learned potential took the relaxation's first steps, and DFT finished it. No distortion of lower symmetry was looked for, except any that an order of spins or orbitals brings, so the crystal may be unstable against one.", "The hull is built from a list of measured and predicted phases of these elements, in the same method. Most of those were relaxed by a learned potential and then loosely by DFT, which in a few left the potential's cell as it was.", "In our tests the cohesive energies of 22 transition metals missed by 0.4 eV per atom on average, and a compound carries its elements' errors in proportion.", "The states at the Fermi level are averaged over about 0.1 eV.", "A label such as Zn1 counts that element's sites, in the structure's order.", "Our list of phases has no other structure of this formula, so none was compared.", "r²SCAN puts the magnetic metals Cr, Fe and Co too low in energy beside many of their compounds, so one that has been made can seem unstable, most of all where that element is among its competing phases. In our tests, the formation energies of CoSb, Co₂P, Zr₂Co, HfCo₂, FeGe, FeSi and Cr₃Si lay about 0.1 to 0.2 eV per atom above measured ones, but those of Pt's alloys with Cr or Fe (CrPt₃, FePt, FePt₃ and Fe₃Pt) lay about as far below.", "r²SCAN can give a metal moments that are too large, or that the real one lacks, and can choose the wrong order."], "caution": "Some of these results are doubtful; see the notes after them.", "values": {"formation_energy_eV_per_atom": 0.012, "energy_above_hull_meV_per_atom": 140, "cohesive_energy_eV_per_atom": 2.3, "band_gap_eV": 0.0, "states_at_fermi_level_per_eV_per_atom": 0.34, "unenhanced_sommerfeld_coefficient_mJ_per_K2_per_mol_of_atoms": 0.8, "density_g_per_cm3": 6.68, "volume_Å3_per_atom": 14.95, "magnetic_order": "antiferromagnetic", "kind_of_order_is_decided_in_this_method": true, "net_moment_μB_per_formula_unit": 0.0, "dimensions_of_bonding": 3, "is_polar": false, "nearest_neighbours_Å": {"Co–Zn": 2.38, "Mg–Co": 2.58, "Ag–Zn": 2.78}, "neighbours": {"Mg": "3 Co (1 at 2.58 and 2 at 2.59 Å), 10 Zn (4 at 2.93, 2 at 3.00 and 4 at 3.10 Å) and 2 Ag at 3.17 Å", "Co": "6 Zn (2 at 2.38 and 4 at 2.56 Å), 3 Mg (1 at 2.58 and 2 at 2.59 Å) and 1 Co at 2.60 Å", "Ag": "8 Zn at 2.78 Å and 4 Mg at 3.17 Å", "Zn1": "4 Co at 2.38 Å, 4 Zn at 2.57 Å and 4 Mg at 3.00 Å [distorted icosahedron]", "Zn2": "2 Co at 2.56 Å, 4 Zn (1 at 2.57, 1 at 2.67 and 2 at 2.73 Å), 2 Ag at 2.78 Å and 4 Mg (2 at 2.93 and 2 at 3.10 Å)"}, "shortest_distances_of_other_pairs_Å": {"Co–Ag": 3.53, "Mg–Mg": 3.99, "Ag–Ag": 3.99}, "lowest_mixture_of_other_formulas": [{"formula": "Mg2AgZn3", "space_group": "R-3m", "share_of_atoms": 0.6, "formation_energy_eV_per_atom": -0.176, "structure_is_from": "Alexandria"}, {"formula": "Co2Zn3", "space_group": "P4_132", "share_of_atoms": 0.333, "formation_energy_eV_per_atom": -0.069, "structure_is_from": "our own calculations"}, {"formula": "Co", "share_of_atoms": 0.067}], "energy_above_that_mixture_meV_per_atom": 140}, "structure": {"cell": {"a": 8.658, "c": 3.988}, "sites": [["Mg", "4g", 0.1831, 0.6831, 0], ["Co", "4g", 0.3939, 0.8939, 0], ["Ag", "2a", 0, 0, 0], ["Zn", "2c", 0, 0.5, 0.5], ["Zn", "8j", 0.0705, 0.2116, 0.5]], "relaxed_in": "r²SCAN", "before_relaxation": {"source": "a calculated one from the Alexandria database", "space_group": "P4/mbm", "cell": {"a": 8.896, "c": 3.874}, "sites": [["Mg", "4g", 0.1737, 0.6737, 0], ["Co", "4g", 0.3816, 0.8816, 0], ["Ag", "2a", 0, 0, 0], ["Zn", "2c", 0, 0.5, 0.5], ["Zn", "8j", 0.074, 0.2094, 0.5]]}}, "notes_on_the_results": {"notes": ["The formation energy is relative to hcp Mg, ferromagnetic fcc Co (lower in r²SCAN than its usual form), fcc Ag and hcp Zn.", "In its magnetic order, a distortion strains the crystal by up to 0.2%, which is averaged out in the structure that is given."]}, "run_times": {"relaxation_and_ground_state": ["The learned potential PET-OMat, first guess at the structure, which DFT may not use (20 atoms): 9 s on 4 vCPUs (AMD EPYC).", "r²SCAN single point, 4 runs (20 atoms): from 16 s (108 k-points, light settings) to 29 s (108 k-points, spin-polarised, light settings) on 4 vCPUs (Intel Xeon), summing to 96 s.", "r²SCAN single point, 12 runs (spin-polarised): from 10 s (20 atoms, 108 k-points, light settings) to 89 s (40 atoms, 48 k-points, light settings) on 16 vCPUs, summing to 8.6 min.", "r²SCAN relaxation, 3 runs (spin-polarised): from 71 s (20 atoms, 126 k-points, 7 steps) to 2.2 min (40 atoms, 90 k-points, 4 steps) on 16 vCPUs, summing to 4.9 min.", "r²SCAN single point (20 atoms, 108 k-points, spin-polarised, light settings): 3.5 min on 16 vCPUs (Intel Xeon).", "r²SCAN single point with band energies (40 atoms, 144 k-points, bands at 94 k-points, spin-polarised): 2.0 min on 16 vCPUs (AMD EPYC).", "Together these used 5.2 vCPU-hours."]}}